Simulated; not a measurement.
{"series": "Knocking Mo, kicked with any ligands of its own, off Mo, along the normal", "what_changes": "the face and its ending, and with them the slab", "about": "These values are gathered from the members' own records, and the series may have further members that aren't given here. A pair of members is compared in the methods that have both. The methods disagree on it if two put it in opposite orders, each by more than any stated margin, and it's otherwise too close to tell if one is within that margin. Signs are counted likewise. A percentage is null where the mean size is within the margin. Agreement between methods doesn't show that they're right.", "quantities": [{"quantity": "the least kick that takes it off, in eV", "methods_and_checks": ["Molecular dynamics in r²SCAN in VASP, on few k-points, with each threshold found to within 3%. Where surfaces are compared, each has one site, chosen for its few bonds to the host, and beside a foreign atom if any is. It needn't be the easiest site. A group's atoms all get the same velocity, and the threshold for a recoil of just one of them could be quite different. A sample was searched again in other functionals. Three thresholds in r²SCAN were checked against electron-beam damage. A threshold's largest part is the energy to free an atom, which was checked by 24 elements' cohesive energies, without zero-point or spin–orbit terms. In r²SCAN those are a mean of 0.36 eV (6%) off, and the differences between elements 0.51 eV (25%), of which 94% have the right sign. The three thresholds meet the marks that were set beforehand, but those differences miss theirs, of 20%, so a comparison between elemental solids is rough."], "members": [{"member": "Mo(110), with half a layer of O in threefold hollows (2×1): Mo from atom 52, with 12 bonds to Mo and O", "note": "It probably has to squeeze past another atom.", "r²SCAN": 11.6}, {"member": "bare Mo(100): Mo from atom 48, with 9 bonds to Mo", "r²SCAN": 6.59}, {"member": "bare Mo(110): Mo from atom 48, with 10 bonds to Mo", "note": "Its own record lists doubts.", "r²SCAN": 7.66}, {"member": "bare Mo(211): Mo from atom 56, with 8 bonds to Mo", "r²SCAN": 7.12}]}, {"quantity": "the frozen removal energy, in eV", "methods_and_checks": ["In VASP, on few k-points. The energy to take the kicked atoms far away with every atom frozen, theirs and the slab's, as single points on the r²SCAN structure. The slab and the free atoms are each neutral, and each the lowest that a few starting spins led to. The other methods start from r²SCAN's electronic states, and only rVV10 has long-range dispersion. Nothing relaxes, so it's more than a desorption energy. It can't be measured."], "members": [{"member": "Mo(110), with half a layer of O in threefold hollows (2×1): Mo from atom 52, with 12 bonds to Mo and O", "r²SCAN": 9.1, "r²SCAN+rVV10": 9.51, "PBEsol": 10.65, "RPBE": 8.46}, {"member": "bare Mo(100): Mo from atom 48, with 9 bonds to Mo", "r²SCAN": 6.38, "r²SCAN+rVV10": 6.76, "PBEsol": 7.97, "RPBE": 6.24}, {"member": "bare Mo(110): Mo from atom 48, with 10 bonds to Mo", "note": "Its own record lists doubts.", "r²SCAN": 7.36, "r²SCAN+rVV10": 7.75, "PBEsol": 8.95, "RPBE": 7.08}, {"member": "bare Mo(211): Mo from atom 56, with 8 bonds to Mo", "r²SCAN": 6.85, "r²SCAN+rVV10": 7.21, "PBEsol": 8.38, "RPBE": 6.62}], "agreement": {"margin": 0.1, "all methods": {"on_each_member's_sign": {"agree": 4, "disagree": 0}, "on_each_pair's_order": {"agree": 6, "disagree": 0}}, "r²SCAN+rVV10 against r²SCAN": {"on_each_member's_sign": {"agree": 4, "disagree": 0}, "on_each_pair's_order": {"agree": 6, "disagree": 0}, "mean_difference": 0.385, "mean_absolute_difference_as_percent_of_the_mean_size": 5.2, "mean_absolute_difference_in_changes_between_members_as_percent_of_their_mean_size": 1.8}, "PBEsol against r²SCAN": {"on_each_member's_sign": {"agree": 4, "disagree": 0}, "on_each_pair's_order": {"agree": 6, "disagree": 0}, "mean_difference": 1.57, "mean_absolute_difference_as_percent_of_the_mean_size": 21.1, "mean_absolute_difference_in_changes_between_members_as_percent_of_their_mean_size": 2.5}, "RPBE against r²SCAN": {"on_each_member's_sign": {"agree": 4, "disagree": 0}, "on_each_pair's_order": {"agree": 6, "disagree": 0}, "mean_difference": -0.322, "mean_absolute_difference_as_percent_of_the_mean_size": 4.3, "mean_absolute_difference_in_changes_between_members_as_percent_of_their_mean_size": 17.9}}}]}